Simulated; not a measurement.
{"material": "amorphous InGaZnO₄", "defect": "Nb in place of Zn", "method": "These results are calculated by density functional theory, in the hybrid HSE06 unless a key names another functional. The film is modelled by 6 periodic cells, with no surface, which were chosen from 8 for a low energy and a wide gap. First the learned potential PET-MAD-S 1.6 quenched them from the melt at about 60 K/ps, with springs to keep hot anions from pairing. r²SCAN then aged each by keeping whichever of over 100 local disturbances lowered it, and r²SCAN+rVV10 relaxed it to zero stress. Plain r²SCAN then relaxed its atoms once more. Each site is a random Zn atom of a cell. The film only relaxes about the defect, and isn't melted or annealed with it, so an impurity that was there during growth may be bonded otherwise. Our plane-wave PAW DFT code relaxed each charge at fixed volume and spin, first in r²SCAN (500 eV) from distorted starts and from the neighbouring charges' structures, and then in HSE06 (450 eV) from the best of those, at the k-point (¼, ¼, ¼), with Γ too for the band edges. Spin–orbit coupling and zero-point motion are left out. Charged cells have Kumagai and Oba's correction, and vertical levels that of Gake et al., both in our own code, with the film's dielectric constants from perturbation theory in r²SCAN, at Γ in one to three of its cells.", "known_error": "In our tests, mostly on vacancies, H and main-group guests in oxides and nitrides, a site's thermodynamic level in HSE06 moved by 0.05 eV in VASP at the same structures (root mean square), by 0.2 in a cell four times as large, and by 0.2 with 60% more starts, which moved a mean of six sites by 0.1. Most hardly moved, and a few by 1 eV or more. Those starts moved HSE06's vertical levels by 0.4 eV, and formation energies in both HSE06 and r²SCAN by 0.2, apart from two sites in Si₃N₄. Where we compared them, HSE06's gaps of such cells lay from about 1.5 eV under measured ones (SiO₂ and AlN) to about 1 over (Nb₂O₅), so whether a level near an edge is in a real film's gap isn't settled.", "check_against_measurements": "In HSE06, eleven vertical levels in amorphous oxides were 0.9 eV from measured absorption, photoemission and detrapping energies (root mean square), which misses our bar of 0.6, though an absorption also has the attraction that these leave out. The error in a change was 1.2 eV, against 2.1 for predicting none. HSE06's thermodynamic levels in two silicate glasses failed against redox potentials in melts: under 80% of pairs were in order, and changes were worse than predicting none. A melt compensates each charge and these cells don't, and the errors follow the defect's charge, by about 1 eV for each unit.", "definitions": "A level is the Fermi level at which two relaxed charges are equal in energy, whatever barrier lies between them. A vertical level keeps the atoms of its first charge, and has no attraction between electron and hole. Each method's edges are its own highest filled and lowest empty levels of the same cell with nothing added. They can be tail states, and they and the film's own traps can lie on the miscoordinated atoms that a fast quench leaves. U is the level at which a charge gains an electron less that at which it loses one. It is given only at sites where every carrier is on or beside the defect, and the spin on the Nb changes in both steps with no bond between anions made or broken, so its mean needn't be the difference of the mean levels. A carrier counts as spread if under about half of it lies in a sphere of 15 atoms' volume. So small a cell can't hold a shallow, hydrogen-like state. A state with no unpaired electron is spin-restricted. Each method has its own state of each charge, which is the lowest that it found, except that one with a spread carrier has to be 0.7 eV lower to count, and one with a carrier trapped elsewhere 0.5 eV. Charges that weren't tried can be lower, as the film itself can trap further carriers. A bond is any contact within 0.45 Å of the covalent radii's sum that no third atom bridges at over 80°. Formation energies have the Fermi level at the method's own valence edge, and exchange atoms with bcc Nb and hcp Zn. They leave out what the glass itself gained, where undoing the defect shows a gain. If the Nb held all the change, its formal valence would be the charge plus 2. An atom's spin or share is that in its Voronoi cell.", "charges_tried": ["+3", "+2", "+1", "0"], "site": "4 of 6", "place_angstrom": [7.69, 8.19, 7.76], "bonds_of_the_Zn_that_was_there_in_r2scan": "O at 1.94, O at 1.96, O at 2.05, O at 2.06 Å", "the_host_cells_atoms_by_number_of_bonds_in_r2scan": {"Ga": {"4": 9, "5": 5, "6": 1}, "In": {"5": 5, "6": 10}, "O": {"3": 24, "4": 36}, "Zn": {"4": 11, "5": 4}}, "structure_before_relaxing_made_from_the_r2scan_host": {"lattice_angstrom": [[10.903, -0.011, -0.027], [-0.012, 10.698, -0.102], [-0.027, -0.1, 10.955]], "positions_angstrom": {"Ga1": [5.69, 5.49, 4.15], "Ga2": [9.83, 1.01, 4.79], "Ga3": [9.52, 4.23, 11.1], "Ga4": [4.11, -0.54, 3.29], "Ga5": [3.78, 9.61, 0.17], "Ga6": [2.34, 6.7, 9.95], "Ga7": [9.78, 8.36, 5.24], "Ga8": [8.16, 7.44, -0.08], "Ga9": [10.02, 4.22, 5.88], "Ga10": [1.46, 1.82, 6.13], "Ga11": [1.55, 4.39, 7.52], "Ga12": [-0.01, 6.71, 0.47], "Ga13": [7.14, 2.9, 5.71], "Ga14": [5.01, 8.21, 5.47], "Ga15": [5.27, 1.11, 8.09], "In16": [8.59, 1.51, 8.51], "In17": [2.72, 9.09, 8.07], "In18": [6.26, 4.55, 12.26], "In19": [7.21, 10.22, 10.59], "In20": [3.75, 6.66, 1.92], "In21": [1.58, 0.93, 1.96], "In22": [7.14, 10.53, 5.3], "In23": [9.68, 1.56, 0.81], "In24": [7.26, 4.57, 8.95], "In25": [11.16, 9.44, 10.3], "In26": [0.88, 8.36, 2.6], "In27": [9.12, 5.59, 3.28], "In28": [4.13, 5.8, 7.1], "In29": [4.2, 4.17, -1.23], "In30": [3.87, 2.98, 3.33], "O31": [9.85, 7.59, 10.16], "O32": [3.21, 2.49, 10.66], "O33": [10.76, 5.06, 7.33], "O34": [8.02, 0.63, 1.49], "O35": [9.54, 3.87, 1.92], "O36": [7.96, 1.67, 4.49], "O37": [6.08, 3.6, 10.45], "O38": [9.01, 0.54, 6.68], "O39": [3.69, 0.23, 8.37], "O40": [5.23, 7.38, 3.78], "O41": [9.3, 10.7, 9.89], "O42": [10.69, 9.85, 1.39], "O43": [1.63, 2.57, 7.81], "O44": [3.7, 7.79, 6.78], "O45": [4.45, 4.93, 2.85], "O46": [3.91, 9.66, 4.97], "O47": [2.21, 10.51, 0.02], "O48": [7.72, 8.63, 1.25], "O49": [5.56, 3.63, 4.93], "O50": [2.52, 4.99, 6.0], "O51": [9.61, 8.48, 7.1], "O52": [2.04, 9.99, 3.12], "O53": [8.32, 4.37, 5.25], "O54": [5.74, 2.71, 2.07], "O55": [2.07, 6.73, 3.03], "O56": [0.3, 5.04, -0.19], "O57": [-0.04, 4.95, 4.36], "O58": [3.71, 8.11, 9.82], "O59": [3.05, 5.4, 11.16], "O60": [10.59, 1.43, 3.07], "O61": [8.25, 6.23, 7.98], "O62": [0.65, 8.06, 4.85], "O63": [8.11, 5.48, 10.88], "O64": [6.79, 0.59, 8.94], "O65": [1.24, 7.59, 8.7], "O66": [5.65, 6.68, 0.85], "O67": [0.68, 2.01, 0.3], "O68": [3.73, 1.06, 2.41], "O69": [1.96, 3.17, 2.44], "O70": [5.79, 6.15, 5.9], "O71": [6.55, 8.85, 6.33], "O72": [7.79, 3.18, 7.49], "O73": [5.41, 5.67, 8.77], "O74": [10.7, 2.55, 5.58], "O75": [2.7, 5.26, 8.66], "O76": [1.02, 10.36, 8.58], "O77": [4.71, 2.93, 8.02], "O78": [8.9, 2.84, 10.13], "O79": [7.13, 5.43, 2.98], "O80": [0.73, 0.15, 5.84], "O81": [7.06, 8.27, 9.62], "O82": [9.15, 9.87, 4.26], "O83": [2.93, 2.13, 5.09], "O84": [6.08, 10.27, 3.39], "O85": [8.66, 7.05, 4.75], "O86": [10.09, 7.01, 2.05], "O87": [5.94, 1.32, 6.31], "O88": [4.17, 8.82, 1.79], "O89": [1.47, 7.77, 0.44], "O90": [5.23, 10.69, 0.02], "Zn91": [10.29, 6.86, 8.16], "Zn92": [1.55, 6.1, 4.72], "Zn93": [0.2, 3.35, 3.21], "Zn94": [1.78, 3.77, 0.58], "Zn95": [10.51, 10.23, 7.29], "Zn96": [5.43, 7.18, 9.97], "Zn97": [4.33, 2.7, 6.2], "Zn98": [8.96, 9.74, 2.29], "Zn99": [1.98, 9.57, 5.04], "Zn100": [7.74, 6.07, 6.13], "Zn101": [6.83, 1.35, 2.84], "Zn102": [2.18, 1.23, 9.48], "Zn103": [4.72, 1.74, 0.7], "Zn104": [6.16, 8.3, 2.34], "Nb105": [7.69, 8.19, 7.76]}}, "gap_in_hse06_ev": 2.78, "gap_in_r2scan_ev": 1.63, "levels": [{"charges": "+3/+2", "above_valence_edge_in_hse06_ev": 3.36, "below_conduction_edge_in_hse06_ev": -0.57, "above_valence_edge_in_r2scan_ev": 2.52, "notes_on_hse06": ["Here it lies above the conduction edge, so charge +2 is at best metastable."]}, {"charges": "+2/+1", "above_valence_edge_in_hse06_ev": 2.07, "below_conduction_edge_in_hse06_ev": 0.71, "above_valence_edge_in_r2scan_ev": 1.14, "notes_on_hse06": ["Here a carrier lies mainly on the film's atoms beyond the defect's first neighbours at charge +1, in a trap that the film has anyway or that the defect made."]}, {"charges": "+1/0", "above_valence_edge_in_hse06_ev": null, "below_conduction_edge_in_hse06_ev": null, "notes_on_hse06": ["Here there is no value, as a carrier is spread over the cell at charge 0."]}, {"charges": "+3/+1", "above_valence_edge_in_hse06_ev": 2.71, "below_conduction_edge_in_hse06_ev": 0.07, "above_valence_edge_in_r2scan_ev": 1.83, "notes_on_hse06": ["Here a carrier lies mainly on the film's atoms beyond the defect's first neighbours at charge +1, in a trap that the film has anyway or that the defect made."]}], "vertical_levels": [{"from_charge": "+2", "to_charge": "+3", "above_valence_edge_in_hse06_ev": 0.94, "below_conduction_edge_in_hse06_ev": 1.84}], "states_in_hse06": [{"charge": "+3", "unpaired_electrons": 0, "lowest_of_the_charges_tried_at_fermi_levels": "below 2.71 eV", "formation_energy_in_r2scan_ev": -6.6, "correction_included_in_hse06_ev": 1.43, "bonds_of_the_added_Nb": "O at 1.82, O at 1.95, O at 1.96, O at 2.05, O at 2.10, O at 2.47 Å", "other_minima": [{"uncorrected_energy_over_this_in_hse06_ev": 0.08, "unpaired_electrons": 0}], "unpaired_electrons_tried_in_either_method": [0], "starts": {"HSE06": 2, "r²SCAN": 8}, "largest_force_ev_per_angstrom": 0.021, "relaxed_positions_of_atoms_that_moved_over_0.15_angstrom": {"Ga3": [9.38, 4.09, 10.66], "Ga4": [4.19, -0.62, 3.19], "Ga6": [2.41, 6.85, 10.0], "Ga8": [7.96, 7.2, -0.14], "Ga10": [1.51, 1.85, 6.27], "Ga11": [1.45, 4.47, 7.64], "Ga12": [-0.09, 6.52, 0.47], "In16": [8.57, 1.34, 8.45], "In18": [6.54, 4.36, 12.37], "In20": [3.79, 6.68, 2.08], "In21": [1.59, 0.76, 1.94], "In23": [9.61, 1.94, 1.33], "In24": [6.82, 4.14, 8.89], "In28": [4.0, 5.96, 7.17], "In29": [4.04, 4.2, -1.13], "O31": [9.75, 7.39, 10.19], "O32": [3.06, 2.54, 10.73], "O33": [10.63, 5.12, 7.47], "O35": [8.9, 3.96, 1.54], "O37": [5.87, 3.46, 10.64], "O39": [3.62, 0.33, 8.27], "O41": [9.0, 9.92, 9.2], "O44": [3.62, 7.92, 6.74], "O48": [7.81, 8.67, 1.12], "O49": [5.52, 3.72, 5.06], "O50": [2.39, 5.12, 6.15], "O51": [9.73, 8.56, 7.02], "O52": [2.14, 9.84, 3.04], "O53": [8.25, 4.48, 5.44], "O54": [5.76, 2.66, 2.22], "O56": [0.24, 4.82, -0.12], "O58": [3.78, 8.21, 9.73], "O59": [3.6, 5.85, 11.09], "O60": [10.6, 1.54, 3.21], "O61": [8.06, 6.95, 7.78], "O63": [8.16, 5.29, 10.06], "O64": [6.8, 0.18, 8.7], "O65": [1.22, 7.76, 8.79], "O66": [6.37, 6.55, 0.73], "O67": [0.52, 1.81, 0.46], "O70": [5.65, 6.33, 5.9], "O71": [6.65, 8.95, 6.42], "O75": [2.57, 5.34, 8.81], "O76": [0.96, 10.46, 8.69], "O77": [4.9, 2.89, 8.17], "O78": [8.94, 2.41, 10.13], "O79": [7.13, 5.38, 3.14], "O80": [0.88, 0.18, 5.88], "O83": [2.9, 2.33, 5.18], "O88": [4.35, 8.75, 1.66], "O89": [1.39, 7.61, 0.46], "O90": [5.27, 10.85, -0.07], "Zn93": [0.62, 3.25, 3.76], "Zn94": [1.52, 3.5, 0.66], "Zn96": [5.27, 6.94, 10.12], "Zn97": [4.33, 2.78, 6.33], "Zn100": [7.62, 6.27, 6.04], "Zn104": [6.34, 8.2, 2.29], "Nb105": [7.86, 8.76, 7.95]}}, {"charge": "+2", "unpaired_electrons": 1, "carriers": "on or beside the defect", "formation_energy_in_r2scan_ev": -4.08, "correction_included_in_hse06_ev": 0.85, "bonds_of_the_added_Nb": "O at 1.92, O at 1.93, O at 1.97, O at 2.08, O at 2.53 Å", "atoms_with_most_spin": [{"atom": "Nb105", "spin": 0.79}], "other_minima": [{"uncorrected_energy_over_this_in_hse06_ev": -0.32, "unpaired_electrons": 1, "carriers": "some trapped elsewhere in the film"}], "unpaired_electrons_tried_in_either_method": [1], "starts": {"HSE06": 2, "r²SCAN": 9}, "largest_force_ev_per_angstrom": 0.014, "relaxed_positions_of_atoms_that_moved_over_0.15_angstrom": {"Ga8": [8.39, 7.4, 0.19], "Ga12": [0.08, 6.7, 0.31], "Ga15": [5.34, 0.89, 8.1], "In23": [9.64, 1.7, 0.9], "O55": [1.98, 6.68, 2.93], "O61": [8.16, 6.56, 7.88], "O63": [8.14, 5.5, 10.7], "O64": [6.91, 0.06, 8.71], "O65": [1.36, 7.46, 8.64], "O77": [4.8, 2.7, 8.13], "O86": [9.77, 6.88, 1.65], "Zn96": [5.48, 7.05, 10.05], "Nb105": [7.7, 8.47, 7.89]}}, {"charge": "+1", "unpaired_electrons": 0, "carriers": "some trapped elsewhere in the film", "lowest_of_the_charges_tried_at_fermi_levels": "above 2.71 eV", "formation_energy_in_r2scan_ev": -2.95, "correction_included_in_hse06_ev": 0.39, "bonds_of_the_added_Nb": "O at 1.92, O at 1.93, O at 1.93, O at 2.14, O at 2.17, O at 2.23, O at 2.40 Å", "shortest_new_or_shortened_unbridged_contacts_between_the_films_cations": ["In16–Zn95 at 2.55 Å"], "trapped_pairs": [{"what": "a pair of electrons", "mainly_on": [{"atom": "In16", "share": 0.35, "from_the_added_atom_angstrom": 3.6, "bonds": "O at 2.16, O at 2.17, Zn at 2.56 Å"}, {"atom": "Zn95", "share": 0.13, "from_the_added_atom_angstrom": 3.0, "bonds": "O at 1.91, O at 2.00, O at 2.04, O at 2.22, In at 2.56 Å"}]}], "other_minima": [{"uncorrected_energy_over_this_in_hse06_ev": 0.91, "unpaired_electrons": 0, "carriers": "some spread over the cell"}, {"uncorrected_energy_over_this_in_hse06_ev": 0.94, "unpaired_electrons": 2, "carriers": "some away from the defect"}, {"uncorrected_energy_over_this_in_hse06_ev": 1.03, "unpaired_electrons": 2, "carriers": "on or beside the defect"}], "unpaired_electrons_tried_in_either_method": [0, 2], "starts": {"HSE06": 4, "r²SCAN": 16}, "largest_force_ev_per_angstrom": 0.04, "relaxed_positions_of_atoms_that_moved_over_0.15_angstrom": {"Ga2": [9.88, 1.02, 4.59], "Ga3": [9.32, 4.3, 11.03], "Ga7": [9.89, 8.53, 5.21], "Ga8": [8.13, 7.39, -0.28], "Ga12": [0.02, 6.59, 0.57], "Ga15": [5.46, 0.94, 8.1], "In16": [9.14, 1.69, 8.47], "In22": [6.98, 10.52, 5.19], "In23": [9.61, 1.86, 1.15], "In24": [6.89, 3.95, 9.09], "In25": [11.25, 9.26, 10.23], "In27": [9.09, 5.72, 3.37], "In29": [4.0, 4.1, -1.22], "O31": [9.88, 7.31, 10.19], "O32": [3.07, 2.42, 10.65], "O37": [5.74, 3.42, 10.73], "O38": [8.54, -0.27, 6.7], "O41": [9.1, 9.68, 9.36], "O43": [1.74, 2.68, 7.72], "O49": [5.55, 3.69, 5.07], "O51": [10.04, 8.65, 7.07], "O53": [8.25, 4.55, 5.37], "O54": [5.77, 2.7, 2.26], "O56": [0.2, 4.92, -0.15], "O60": [10.65, 1.58, 3.01], "O61": [8.29, 7.12, 7.82], "O63": [7.88, 5.42, 10.69], "O64": [7.02, 0.3, 8.81], "O67": [0.51, 1.92, 0.29], "O71": [6.45, 8.91, 6.46], "O73": [5.4, 5.47, 8.79], "O76": [1.17, 10.34, 8.58], "O77": [4.96, 2.81, 8.2], "O78": [8.61, 2.81, 10.25], "O80": [0.66, 0.28, 5.74], "O81": [6.9, 8.28, 9.59], "O82": [9.3, 9.94, 4.08], "O85": [8.7, 7.24, 4.78], "Zn93": [0.3, 3.51, 3.22], "Zn94": [1.63, 3.65, 0.53], "Zn95": [10.62, 10.59, 7.34], "Zn96": [5.44, 7.03, 9.95], "Zn97": [4.38, 2.63, 6.33], "Zn98": [9.02, 9.59, 2.15], "Zn100": [7.69, 6.35, 6.18], "Zn102": [2.29, 1.12, 9.42], "Zn104": [6.16, 8.15, 2.28], "Nb105": [8.1, 9.03, 7.86]}}, {"charge": "0", "unpaired_electrons": 1, "carriers": "some spread over the cell", "bonds_of_the_added_Nb": "O at 1.92, O at 1.93, O at 1.93, O at 2.14, O at 2.17, O at 2.23, O at 2.40 Å", "shortest_new_or_shortened_unbridged_contacts_between_the_films_cations": ["In16–Zn95 at 2.54 Å"], "atoms_with_most_spin": [{"atom": "In28", "spin": 0.04, "from_the_added_atom_angstrom": 5.2, "bonds": "O at 2.06, O at 2.06, O at 2.12, O at 2.13, O at 2.19 Å"}], "other_minima": [{"uncorrected_energy_over_this_in_hse06_ev": 0.23, "unpaired_electrons": 1, "carriers": "some trapped elsewhere in the film"}, {"uncorrected_energy_over_this_in_hse06_ev": 0.94, "unpaired_electrons": 3}], "unpaired_electrons_tried_in_either_method": [1, 3], "starts": {"HSE06": 4, "r²SCAN": 14}, "largest_force_ev_per_angstrom": 0.049, "relaxed_positions_of_atoms_that_moved_over_0.15_angstrom": {"Ga2": [9.89, 1.02, 4.59], "Ga3": [9.33, 4.3, 11.03], "Ga7": [9.89, 8.54, 5.21], "Ga8": [8.12, 7.39, -0.28], "Ga10": [1.42, 1.95, 6.07], "Ga12": [0.01, 6.59, 0.58], "Ga15": [5.46, 0.94, 8.1], "In16": [9.15, 1.69, 8.47], "In22": [6.97, 10.51, 5.19], "In23": [9.62, 1.86, 1.15], "In24": [6.89, 3.95, 9.08], "In25": [11.25, 9.26, 10.23], "In27": [9.09, 5.73, 3.37], "In29": [4.0, 4.11, -1.22], "O31": [9.87, 7.32, 10.2], "O32": [3.07, 2.42, 10.65], "O37": [5.75, 3.41, 10.72], "O38": [8.53, -0.27, 6.7], "O41": [9.09, 9.69, 9.36], "O43": [1.73, 2.67, 7.73], "O49": [5.56, 3.7, 5.07], "O51": [10.04, 8.65, 7.08], "O53": [8.25, 4.55, 5.36], "O54": [5.78, 2.7, 2.26], "O56": [0.2, 4.93, -0.15], "O60": [10.66, 1.58, 3.01], "O61": [8.29, 7.12, 7.82], "O63": [7.88, 5.42, 10.7], "O64": [7.02, 0.3, 8.81], "O67": [0.52, 1.92, 0.29], "O71": [6.44, 8.92, 6.47], "O73": [5.4, 5.47, 8.79], "O76": [1.17, 10.34, 8.59], "O77": [4.96, 2.81, 8.2], "O78": [8.62, 2.8, 10.25], "O80": [0.66, 0.29, 5.74], "O81": [6.9, 8.28, 9.59], "O82": [9.31, 9.94, 4.08], "O85": [8.7, 7.24, 4.79], "Zn93": [0.29, 3.52, 3.22], "Zn94": [1.64, 3.66, 0.53], "Zn95": [10.62, 10.6, 7.34], "Zn96": [5.43, 7.03, 9.94], "Zn97": [4.38, 2.65, 6.33], "Zn98": [9.03, 9.59, 2.15], "Zn100": [7.69, 6.35, 6.19], "Zn102": [2.29, 1.13, 9.43], "Zn104": [6.16, 8.16, 2.28], "Nb105": [8.09, 9.03, 7.87]}}]}